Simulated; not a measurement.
{"formula": "Ca5ScAg6", "space_group": "Cmmm", "property": "relaxed structure and formation energy", "method": {"name": "r²SCAN", "program": "dft", "known_error": "On alloys and other crystals with few anions or none in our tests, it missed measured formation enthalpies by 0.05 eV per atom and volumes by 1.5% on average. Its competing phases and elements may have used any of our builds. Put on one zero, their energies agreed within 0.13 meV per atom in nine of ten, but about one magnetic run in fifty ended in another state."}, "notes": ["A learned potential took the relaxation's first steps, and DFT finished it. No distortion of lower symmetry was looked for, except any that an order of spins or orbitals brings, so the crystal may be unstable against one.", "The hull is built from a list of measured and predicted phases of these elements, in the same method. Most of those were relaxed by a learned potential and then loosely by DFT, which in a few left the potential's cell as it was.", "In our tests the cohesive energies of 22 transition metals missed by 0.4 eV per atom on average, and a compound carries its elements' errors in proportion.", "The states at the Fermi level are averaged over about 0.1 eV.", "A label such as Ca1 counts that element's sites, in the structure's order.", "The formation energy is relative to fcc Ca, hcp Sc (ferromagnetic in r²SCAN, unlike the real metal; the moments lower that metal by about 40 meV per Sc atom) and fcc Ag.", "Our list of phases has no other structure of this formula, so none was compared."], "values": {"formation_energy_eV_per_atom": -0.261, "energy_above_hull_meV_per_atom": 40, "cohesive_energy_eV_per_atom": 2.9, "band_gap_eV": 0.0, "states_at_fermi_level_per_eV_per_atom": 0.76, "unenhanced_sommerfeld_coefficient_mJ_per_K2_per_mol_of_atoms": 1.78, "density_g_per_cm3": 5.14, "volume_Å3_per_atom": 24.03, "magnetic_order": "none", "dimensions_of_bonding": 3, "is_polar": false, "nearest_neighbours_Å": {"Sc–Ag": 2.96, "Ca–Ag": 3.07}, "neighbours": {"Ca1": "8 Ag (4 at 3.07 and 4 at 3.27 Å), 2 Sc at 3.61 Å and 4 Ca at 3.65 Å", "Ca2": "8 Ag (4 at 3.20, 2 at 3.30 and 2 at 3.36 Å) and 6 Ca (2 at 3.61, 2 at 3.63 and 2 at 3.65 Å)", "Ca3": "8 Ag (2 at 3.07, 4 at 3.09 and 2 at 3.24 Å) and 4 Ca at 3.61 Å", "Sc": "8 Ag (4 at 2.96 and 4 at 3.01 Å) [cube]", "Ag1": "2 Sc at 3.01 Å, 6 Ca (2 at 3.07, 2 at 3.27 and 2 at 3.30 Å) and 5 Ag (1 at 3.18 and 4 at 3.52 Å)", "Ag2": "1 Sc at 2.96 Å, 7 Ca at 3.07 to 3.36 Å and 3 Ag (1 at 3.42 and 2 at 3.52 Å)"}, "lowest_mixture_of_other_formulas": [{"formula": "CaAg", "space_group": "Pnma", "share_of_atoms": 0.833, "formation_energy_eV_per_atom": -0.308, "structure_is_by_analogy": true}, {"formula": "ScAg", "space_group": "Pm-3m", "share_of_atoms": 0.167, "formation_energy_eV_per_atom": -0.266, "structure_is_from": "the Materials Project"}], "energy_above_that_mixture_meV_per_atom": 40}, "structure": {"cell": {"a": 5.124, "b": 15.569, "c": 7.228}, "sites": [["Ca", "2a", 0, 0, 0], ["Ca", "4i", 0, 0.3327, 0], ["Ca", "4j", 0, 0.3316, 0.5], ["Sc", "2d", 0, 0, 0.5], ["Ag", "4l", 0, 0.5, 0.2802], ["Ag", "8n", 0, 0.155, 0.2632]], "relaxed_in": "r²SCAN", "before_relaxation": {"source": "a calculated one from the Alexandria database", "space_group": "Cmmm", "cell": {"a": 5.143, "b": 15.589, "c": 7.348}, "sites": [["Ca", "2a", 0, 0, 0], ["Ca", "4i", 0, 0.3327, 0], ["Ca", "4j", 0, 0.3319, 0.5], ["Sc", "2d", 0, 0, 0.5], ["Ag", "4l", 0, 0.5, 0.2775], ["Ag", "8n", 0, 0.1557, 0.2624]]}}, "notes_on_the_results": {"notes": ["The CaAg in the mixture lies 2 meV per atom below a measured form, which is in space group Cmcm (COD 1509163).", "No lower state came from starting with parallel or opposed spins."]}, "run_times": {"relaxation_and_ground_state": ["The learned potential PET-MAD, first guess at the structure, which DFT may not use (12 atoms): 16 s on 4 vCPUs (AMD EPYC).", "r²SCAN single point, 4 runs (12 atoms): from 16 s (160 k-points, light settings) to 30 s (48 k-points, spin-polarised) on 4 vCPUs (AMD EPYC), summing to 87 s.", "r²SCAN single point, 8 runs: from 10 s (12 atoms, 144 k-points, spin-polarised, light settings) to 39 s (24 atoms, 96 k-points, spin-polarised, light settings) on 16 vCPUs (AMD EPYC), summing to 2.7 min.", "r²SCAN relaxation, 2 runs (12 atoms, 4 steps): 12 s (144 k-points) and 19 s (320 k-points) on 16 vCPUs (AMD EPYC).", "r²SCAN single point with band energies (12 atoms, 160 k-points, bands at 152 k-points): 25 s on 16 vCPUs (AMD EPYC).", "Together these used 64 vCPU-minutes."]}}